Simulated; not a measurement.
{"formula": "BiScO3", "space_group": "R3c", "property": "point defect", "of": {"defect": "Mg on Sc's site"}, "method": {"name": "HSE06 supercell at one k-point, with the atoms held where r²SCAN left them after a search in PBEsol, and corrected for its size", "program": "VASP 6.6.1, with our DFT code for the band gap and the permittivities, and pydefect 0.10.1 for the correction"}, "notes": ["Charges from +1 to −1 were calculated, in a supercell of 60 atoms whose images lie 10.0 Å apart. There, at one mean-value k-point, away from Γ, VASP relaxed ten defect structures with PBEsol, and then, with r²SCAN, the best at each charge that the defect held. A relaxation stops, often at its first step in the second functional, once it is predicted to gain under 4 meV more in the first or 8 meV in the second, and that gain is counted. One that runs out of steps may have up to 50 meV left. The size correction (after Kumagai and Oba) uses a static permittivity of 26 to 40 by axis.", "This Mg has no valence electron left to give once the defect's charge is −1, so at +1 the further holes are on the host's atoms. Only the nearest neighbours are listed, so longer bonds may be left out.", "In such a compound of Bi, HSE06's gap may be too wide as well as too narrow, and the levels' depths err with it.", "The remaining notes are on the crystal's structure and ground state.", "With spin–orbit coupling a gap in r²SCAN is usually too narrow, so it needn't be nearer the real one than the gap without."], "caution": "Some of these results are doubtful; see the notes after them.", "values": {"host_band_gap_eV": 4.29, "stable_charges": null, "transition_levels": [{"charges": "+1/-1", "above_valence_band_eV": null, "below_conduction_band_eV": null}]}, "structure": {"cell": {"a": 5.756, "c": 14.423}, "sites": [["Bi", "6a", 0, 0, 0], ["Sc", "6a", 0, 0, 0.2148], ["O", "18b", 0.1013, 0.359, 0.2772]], "relaxed_in": "r²SCAN", "starting_structure": "a calculated one from the Materials Project"}, "ground_state": {"method": "r²SCAN", "program": "our DFT code", "energy_above_hull_meV_per_atom": 27, "magnetic_order": "none"}, "notes_on_the_results": {"notes": ["VASP then ran HSE06 on two of the defect's structures and on the perfect cell, with the atoms held. Those are the states that were stable in r²SCAN or might become so, and the hybrid hasn't tested any other charge. The valence-band top is the perfect cell's highest level, moved by r²SCAN's step from its k-point to the true top, and the gap of 4.3 eV is HSE06's by our DFT code. These values leave out spin–orbit coupling, which narrows the ground state's gap by 0.46 eV.", "As the Fermi level rises through the gap, the defect's charge seems to go from +1 to −1. (+1/−1) isn't settled: at a charge of 0, the search for a trapped hole found only one that has at most a quarter of its orbital on any one atom, and whose depth this method can't give. Such a carrier can still be a small polaron that one atom shares with its neighbours. By r²SCAN or r²SCAN+rVV10, with the self-interaction taken out, most that we examined had over two thirds of their orbital on seven atoms. Whatever that state's energy, the charges +1 and −1 cross 0.45 eV above the valence-band top and 3.84 eV below the conduction-band bottom, so the acceptor level is at least that deep. The charge of +1 may not be stable at all, since the state at a charge of 0 may lie lower.", "Counting from the valence-band top, the study from r²SCAN's energies, in the same gap, has (+1/−1) unsettled at 0.28 eV.", "At a charge of −1, it has 6 O at 2.06 to 2.20 Å, where Sc had 6 O at 2.05 to 2.19 Å. At a charge of +1, it has 6 O at 1.95 to 2.31 Å, where Sc had 6 O at 2.05 to 2.19 Å, and lies 0.4 Å off the site, and one O atom has moved 1.5 Å off its site, and two O have formed a bond of 1.49 Å.", "At a charge of +1, HSE06 leaves a force of 0.9 eV/Å, net of any in the perfect cell, on an atom, so that state might gain up to some tenths of an eV by relaxing.", "Another form of this crystal is 2 meV per atom lower, so this one may be unstable to a distortion that this supercell can't hold.", "The remaining notes are on the crystal's structure and ground state.", "Without spin–orbit coupling, a wide gap in r²SCAN of an oxide of Bi is typically within about 10% of the measured edge of absorption."], "on_the_method": {"known_error": "Only two deep acceptors' levels were checked, which were 0.06 and 0.13 eV deeper than measured."}}, "run_times": {"this_property": ["Our DFT code, r²SCAN single point (10 atoms, 4×4×4 k-mesh): 10 s on 4 vCPUs (Intel Xeon).", "Our DFT code, HSE06 single point with band energies (10 atoms, 50 k-points, bands at 4 k-points): 23 s on 16 vCPUs (AMD EPYC).", "Our DFT code, r²SCAN single point with band energies (10 atoms, 5×5×5 k-mesh, bands at 4 k-points): 6 s on 4 vCPUs (AMD EPYC 9R45).", "Our DFT code, r²SCAN DFPT Γ-point phonons, permittivity and Born charges with their ground state (10 atoms, 4×4×4 k-mesh, further k-points of its own for the field's response): 18 s on 16 vCPUs (AMD EPYC).", "pydefect, finite-size charge corrections, 16 runs: 2 to 4 s each on 4 vCPUs, summing to 39 s.", "Its runs, timed or not, include those on the perfect crystal, and the semilocal search for the defect's structures."]}}